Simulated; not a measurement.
{"formula": "Ca2ScS3", "space_group": "P-3m1", "property": "optical response and colour of a metal", "method": {"name": "r²SCAN", "program": "dft", "known_error": "In our tests on 21 metals, its reflectance near 633 nm missed the measured one by 4 percentage points in the median, but by 19 to 28 in copper, TiN and AuAl₂, and in an earlier test by 38 in VN."}, "notes": ["The spectrum is that of independent particles, without local fields or spin–orbit coupling. The free electrons' damping isn't calculated, but taken as 0.1 eV. The transitions between bands are smeared by 0.1 eV, and their lifetimes, which would smooth peaks and dips, are left out.", "A reflectance is a flat surface's at normal incidence, and the colour is that of its mirror reflection in daylight. They and ε are means over polarisations. The film is free-standing and has that mean ε, and the sunlight is AM1.5G. The sphere is far smaller than the wavelength, and a value for a range is a mean over photon energy. The dip is the lowest clear local minimum from 390 to 750 nm, and its place is only rough.", "The lowest plasmon is taken as the first energy at which ε₁ rises through zero with an ε₂ under 2, or under 5 if that zero is sharp. The strongest peak of energy loss can lie far higher."], "structure": {"cell": {"a": 3.874, "c": 9.654}, "sites": [["Ca", "2d", "1/3", "2/3", 0.3273], ["Sc", "1a", 0, 0, 0], ["S", "1b", 0, 0, 0.5], ["S", "2d", "1/3", "2/3", 0.8493]], "relaxed_in": "r²SCAN", "starting_structure": "a calculated one from the Open Quantum Materials Database"}, "values": {"unscreened_plasma_energy_of_free_electrons_eV": 3.1, "least_unscreened_plasma_energy_over_polarisations_eV": 1.4, "polarisation_of_plasmon_and_onset": "across c", "lowest_plasmon_eV": 1.73, "interband_onset_eV": 0.99, "width_of_clear_window_above_plasmon_eV": 0.0, "reflectance_percent": {"450 nm": 12, "550 nm": 4, "633 nm": 15, "650 nm": 17}, "permittivity_at_633_nm": {"ε1": 0.37, "ε2": 1.4}, "dip_in_reflectance": {"wavelength_nm": 560, "reflectance_percent": 3}, "interband_ε2": {"0.5 eV": 0.02, "0.75 eV": 0.14, "1 eV": 2.5, "1.25 eV": 13, "1.5 eV": 4.6, "2 eV": 1.2, "3 eV": 0.75, "5 eV": 5.7}, "colour_CIELAB": {"L*": 31, "a*": 25, "b*": -16, "C*": 30}, "sunlight_absorbed_by_an_opaque_piece_percent": 66, "daylight_through_a_10_nm_film_percent": 93, "width_of_hyperbolic_range_eV": 0.62, "absorption_of_a_small_sphere_in_water_um2_per_um3": {"400 to 700 nm": 7.5, "700 to 1350 nm": 24}, "mean_interband_ε2_from_800_to_2500_nm": 4.8}, "ground_state": {"method": "r²SCAN", "program": "dft", "energy_above_hull_meV_per_atom": 42, "magnetic_order": "none"}, "notes_on_the_results": {"notes": ["The free electrons' plasma energy is 3.10 eV (3.7 across c and 1.4 along c). The plasmon is given for light polarised across c, where the crystal conducts best. With the transitions between bands, the lowest plasmon lies at 1.73 eV, where that polarisation's ε₁ rises through zero and ε₂, with the free electrons' part, is 1.6. By axis, the lowest plasmons are: 1.73 eV across c and 2.09 eV (a zero at 0.38 eV is too damped) along c.", "Up to 8 eV, the mean ε₂ of the transitions between bands has a local peak of 15 at 1.2 eV. For light polarised across c, the ε₂ of the transitions between bands first reaches 1 at 0.99 eV. It is over 1 at the plasmon, so no clear window, in which it would stay under 1, opens there.", "At 633 nm, by axis, ε is 1.1 + 1.0i across c and −1.0 + 2.2i along c. Depending on the polarisation, it reflects 5% across c and 34% along c, a contrast of 29 points.", "Between 0.5 and 5 eV, a small sphere of it in water absorbs with its most prominent peak at 1.43 eV, where its cross-section for each volume is 35 μm² per μm³ and ε is −2.2 + 2.6i for the polarisation that absorbs most. The sphere's plasmon needs ε₁ near −3.5 and a small ε₂.", "From 0.42 eV to 1.04 eV the crystal is hyperbolic: ε₁ is negative for one polarisation and positive for another, and in both larger in size than ε₂. The loss matters least at 0.70 eV, where ε is −20 + 4.0i across c and 12 + 0.57i along c. Its lower end is set by the positive ε₁, and just beyond it ε is 2.0 + 2.7i along c. Its upper end is set by the negative ε₁, and just beyond it ε is −3.1 + 3.3i across c."]}, "run_times": {"this_property": ["r²SCAN single point with independent-particle optics (6 atoms, 605 k-points, 77 bands, k·p interpolation between the k-points): 40 s on 4 vCPUs (AMD EPYC)."]}}